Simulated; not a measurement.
{"formula": "NaLa2TaO6", "space_group": "P2_1/c", "property": "spin–orbit splittings at the band edges", "method": {"name": "r²SCAN with spin–orbit coupling", "program": "dft", "known_error": "In our tests on 11 semiconductors with no atom heavier than tellurium, r²SCAN's split-off energies were typically 5% under the measured ones (in Carrier and Wei, arXiv:cond-mat/0403409), while its gaps are usually too narrow, and its spin splittings have had only one test against measurement (Sakano et al., arXiv:1205.3005)."}, "notes": ["The bands, and so the gap, were made self-consistent with spin–orbit coupling, with no atom moved.", "The crystal has an inversion, which with time reversal keeps every level twofold, so no band's spins are split.", "Coordinates of k are in the reciprocal axes of the conventional cell.", "The remaining notes are on the crystal's structure and ground state.", "In a wide-gap oxide of Ti, V, Nb, Ta, Mo or W, the gap in r²SCAN is typically 0 to 15% below the measured edge of absorption, by our tests."], "structure": {"cell": {"a": 5.692, "b": 5.975, "c": 9.882, "beta": 124.32}, "sites": [["Na", "2a", 0, 0, 0], ["La", "4e", 0.2293, 0.0587, 0.7456], ["Ta", "2d", 0.5, 0, 0.5], ["O", "4e", 0.1634, 0.1753, 0.4489], ["O", "4e", 0.2615, 0.7226, 0.4304], ["O", "4e", 0.3884, 0.0521, 0.2718]], "relaxed_in": "r²SCAN", "starting_structure": "a calculated one from the Materials Project"}, "values": {"r²SCAN_gap_without_the_coupling_eV": 4.54, "r²SCAN_gap_with_the_coupling_eV": 4.53, "valence_top_at": "near k = (0.19, 0.44, −0.02)", "conduction_bottom_at": "Γ", "valence_spin_splitting_meV": 0, "valence_spin_splitting_coefficient_α_eV_Å": 0, "conduction_spin_splitting_meV": 0, "conduction_spin_splitting_coefficient_α_eV_Å": 0}, "ground_state": {"method": "r²SCAN", "program": "dft", "energy_above_hull_meV_per_atom": 0, "magnetic_order": "none"}, "notes_on_the_results": {"notes": ["Without the coupling, neither edge is a threefold level that lies clear of the other bands, so no split-off energy is given."]}, "run_times": {"this_property": ["r²SCAN+SOC single point with band energies (20 atoms, 36 k-points, with a search for the band edges over many further k-points): 19 s on 16 vCPUs (AMD EPYC)."]}}